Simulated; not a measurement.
{"formula": "HgI", "space_group": "I4/mmm", "property": "orbital make-up of the electronic states", "method": {"name": "r²SCAN+rVV10, with Löwdin's projections of the states", "program": "our DFT code", "known_error": "In our tests on 61 crystals, our DFT code and VASP agreed within 0.05 eV on a centre and 1 point on a share nine times in ten, but another choice of orbitals often changes a share by 10 to 60% of itself, and typically moves a centre by 0.1 eV, or by 0.3 for an early metal's d and 0.7 for a metal's p."}, "notes": ["Our DFT code projects the states on free atoms' orbitals, made orthogonal by Löwdin's method, and our own script averages over energy, so counts and shares are approximate.", "A shell's centre is the mean energy of the middle 80% of its filled states, over all its element's atoms, and its marks are the means around their 10% and 90% points. Its count includes its share of the bonds, so a formally empty shell has one too.", "Energies are from the valence-band top, and states are counted down to −17 eV. A shell may have gaps between its marks, so its centre is a mean and needn't be a level. Weight in a distant band can pull a mark far out, and the centre too.", "The shares of the highest filled and the lowest empty state are means over any states that are degenerate with them. Those within 0.3 eV can differ, since a flatter band nearby can outweigh that state.", "These states are calculated without spin–orbit coupling, which would split Hg 5d and I 5p."], "caution": "Some of these results are doubtful; see the notes after them.", "structure": {"cell": {"a": 4.89, "c": 11.753}, "sites": [["Hg", "4e", 0, 0, 0.1111], ["I", "4e", 0, 0, 0.3467]], "relaxed_in": "r²SCAN+rVV10", "starting_structure": "a measured one from the Crystallography Open Database"}, "values": {"filled_shells": {"Hg 5d": {"electrons_per_atom": 10.0, "centre_eV": -5.81, "lower_mark_eV": -6.8, "upper_mark_eV": -5.3}, "I 5p": {"electrons_per_atom": 5.5, "centre_eV": -1.62, "lower_mark_eV": -4.1, "upper_mark_eV": -0.4}}, "shares_within_0.3_eV_of_the_valence_band_top_percent": {"I 5p": 77, "Hg 5d": 4, "the rest": 19}, "shares_within_0.3_eV_of_the_conduction_band_bottom_percent": {"I 5p": 27, "Hg 5d": 4, "the rest": 69}, "shares_of_the_highest_filled_state_percent": {"I 5p": 69, "Hg 5d": 3, "the rest": 28}, "shares_of_the_lowest_empty_state_percent": {"I 5p": 26, "Hg 5d": 4, "the rest": 70}}, "ground_state": {"method": "r²SCAN+rVV10", "program": "our DFT code", "energy_above_hull_meV_per_atom": 0, "magnetic_order": "none"}, "notes_on_the_results": {"notes": ["The rest of the states lies in shells that aren't named, such as most elements' outer s, or in no orbital, as between the atoms. At the conduction-band bottom it is so large that the named shells are a poor description. Most metals' empty p shells aren't projected on, so their neighbours' counts and shares take in part of that weight.", "The remaining notes are on the crystal's structure and ground state.", "In our tests on crystals of molecules, so narrow a gap in r²SCAN+rVV10 was typically 25 to 40% narrower than HSE06's, which may itself be too narrow."]}, "run_times": {"this_property": ["Our DFT code, r²SCAN+rVV10 single point with density of states (4 atoms, 6×6×6 k-mesh, 12×12×12 k-mesh for the density of states): 24 s on 4 vCPUs (AMD EPYC)."]}}